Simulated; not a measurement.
{"formula": "HgGa4As4Se", "space_group": "R3m", "property": "self-trapping of a carrier as a small polaron", "of": {"carrier": "hole"}, "method": {"name": "r²SCAN+rVV10 supercell at one k-point, searched from several distortions in PBEsol, with the carrier's self-interaction avoided by taking its energy from an orbital of the distorted, neutral cell and its forces from a run with a twentieth of it", "program": "VASP 6.6.1, with our DFT code for the permittivities", "known_error": "In 34 cases in oxides and halides, of which only three were free holes, it agreed with measurement on whether a carrier traps itself."}, "notes": ["Only a few of the crystal's bonds and sites were distorted, so a trap elsewhere isn't ruled out.", "The values leave out spin–orbit coupling.", "The remaining notes are on the crystal's structure and ground state.", "Without spin–orbit coupling, a narrow gap in r²SCAN+rVV10 of a compound of Sb, Te, Hg or Tl can be too wide as well as too narrow.", "With spin–orbit coupling a gap in r²SCAN+rVV10 is usually too narrow, so it needn't be nearer the real one than the gap without."], "structure": {"cell": {"a": 4.026, "c": 50.365}, "sites": [["Hg", "3a", 0, 0, 0], ["Ga", "3a", 0, 0, 0.1949], ["Ga", "3a", 0, 0, 0.3992], ["Ga", "3a", 0, 0, 0.5925], ["Ga", "3a", 0, 0, 0.7971], ["As", "3a", 0, 0, 0.0503], ["As", "3a", 0, 0, 0.2436], ["As", "3a", 0, 0, 0.4479], ["As", "3a", 0, 0, 0.8457], ["Se", "3a", 0, 0, 0.6402]], "relaxed_in": "r²SCAN+rVV10", "starting_structure": "a calculated one, made by putting other elements into a structure from the Materials Project or the Crystallography Open Database and relaxing it with the learned potential PET-OMat"}, "values": {"trapping_energy_eV": 0.0}, "ground_state": {"method": "r²SCAN+rVV10", "program": "our DFT code", "energy_above_hull_meV_per_atom": 17, "magnetic_order": "none"}, "notes_on_the_results": {"notes": ["The supercell has 70 atoms, and its images lie 10.7 Å apart. In that cell, at one mean-value k-point, away from Γ, VASP relaxed five starting distortions with PBEsol, in which none bound the hole, and then the likeliest of them with r²SCAN+rVV10. In r²SCAN+rVV10, at that k-point, the undistorted cell's highest filled orbital is 45% on Se, 31% on As, 12% on Ga and 12% on Hg, counting only what lies within spheres about the atoms.", "No self-trapped hole was found. From the likeliest starting structure it spread too far to count as localised in both functionals, even when the forces that it exerts on the atoms were artificially increased. So the trapping energy is given as 0. A large polaron, wider than the cell, isn't ruled out.", "A starting distortion around a single atom was calculated for As, Se and Ga, and for no other element. A lower state may have been missed, since the starting structures covered two of the four sites of As and one of the four sites of Ga."]}, "run_times": {"this_property": ["Our DFT code, r²SCAN single point, 2 runs (10 atoms): 11 s (49 k-points) and 15 s (196 k-points) on 4 vCPUs (AMD EPYC).", "Our DFT code, r²SCAN single point with band energies (10 atoms, 121 k-points, bands at 88 k-points): 20 s on 16 vCPUs (AMD EPYC).", "Our DFT code, r²SCAN single point with band energies (10 atoms, 121 k-points, bands at 3 k-points): 15 s on 4 vCPUs (AMD EPYC).", "Our DFT code, r²SCAN DFPT Γ-point phonons, permittivity and Born charges with their ground state (10 atoms, 196 k-points, further k-points of its own for the field's response): 3.1 min on 16 vCPUs (AMD EPYC)."]}}